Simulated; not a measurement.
{"material": "amorphous SiO₂/largely crystalline HfO₂ with an oxide layer of 50% Ce and 50% Ti", "family": "dipole layers between amorphous silica and largely crystalline hafnia", "design": {"dopant": "Ti", "codopant": "Ce", "share": 50}, "added_cations_1e14_per_cm2": {"Ce": 3.63, "Ti": 3.63}, "method": "Learned potentials made this structure. NEP89 quenched the two films, and PET-MAD relaxed them, and then, with every mass set to 25 u, melted the middle of the stack at 5000 K, held it at 3200 K for 4.5 ps, cooled it to 1400 K in 9 ps and then to 100 K, and relaxed it. r²SCAN at 500 eV (PAW, Γ point, dipole correction) then relaxed it for up to 12 steps, towards 0.12 eV/Å. Atoms tagged 0 stayed where the potentials put them, and those tagged 2 moved as one body. The undoped stacks' and crystalline oxides' values were calculated beforehand in the DFT code, with the same PAW files. A threshold shift is the vacuum step of a blank, which is the same stack with a layer of HfO₂, less this stack's.", "check_against_measurements": "This method missed its check: for six elements, differences between mean shifts were 0.32 V off, where 0.25 was allowed and predicting no change gives 0.44. That supports a large change's direction, and not its size. The other quantities are unchecked. No measured shift was compared for Ce. Measured with Ti alone, in other stacks: about +0.25 V for 1 nm of its oxide (Maeng et al., Applied Physics Letters 96, 082905, 2010).", "limits": "There is no silicon channel, gate metal or fixed charge, and the layer was put at the interface by hand. The potentials have no explicit long-range electrostatics. PET-MAD's energies favour large dipoles more than r²SCAN's do, so it probably exaggerates differences between layers. The slab's free faces can set its gap. The melt's height is fixed by an assumed volume for each oxide, which the added thickness mostly repeats.", "note": "This is one small glass. Its step scatters from glass to glass by 0.6 to 1.2 V, depending on the layer, so only the mean of many is a prediction. A state's shares are as the DFT code divides it among the atoms, and another division would give other shares.", "zero_of_the_shifts": "The blank only adds HfO₂ to HfO₂, which should shift nothing, yet its vacuum step lies 0.26 ± 0.05 V from that of the stack with no layer, for an unknown cause. So the zero of these shifts is unsure by about that much, and those from the blank were mostly more negative than the measured ones.", "threshold_shift_of_all_cells_V": {"mean": -0.348, "standard_error": 0.055, "cells": 124, "mean_from_the_stack_with_no_layer": -0.085}, "r2SCAN": {"vacuum_step_hafnia_less_silica_eV": -1.331, "slab_gap_eV": 1.503, "highest_filled_state_shares": {"O": 0.93, "Si": 0.0, "Hf": 0.02, "Ti": 0.01, "Ce": 0.04}, "lowest_empty_state_shares": {"O": 0.03, "Si": 0.0, "Hf": 0.0, "Ti": 0.0, "Ce": 0.97}, "threshold_shift_V": -0.295, "largest_force_left_eV_per_angstrom": 0.114, "dopants": {"Ce": {"effective_coordination_number": 5.16, "oxygen_bond_angstrom": 2.244, "share_of_its_oxygens_on_Si": 0.28, "share_of_its_oxygens_on_Hf": 0.61}, "Ti": {"effective_coordination_number": 4.43, "oxygen_bond_angstrom": 1.876, "share_of_its_oxygens_on_Si": 0.17, "share_of_its_oxygens_on_Hf": 0.67}}, "Si_O_Si_bridges": 42, "oxygens_on_one_Si": 12, "O_O_bonds": 0}, "structure_from_the_learned_potentials": {"cell_angstrom": [10.5, 10.5, 29.0], "elements": "O Si O O O O O O O O O O O Si Si Si O O Si Si O O O O Si Si O Si Si O Si O Si O O O O Si O Si Si O O O Si O O O O O Si O O O O O O O Si O Si O Si O O Si Si Si Si O O O O Hf O O O Hf O O O Hf O O Hf O O Hf Hf O O Hf O O O O Hf O O O O Hf Hf O Hf O Hf Hf O Hf O O O Hf O O Hf O O Hf O O O Hf Hf O Hf O O O O Hf Hf O O Hf O O O O O Hf O O Ti O O Ce O O Ti O Ce O Ce O O Ti O Ce O O O O O Ti O O", "tags": "100110001110111100110010000011100110110001111101011010011110000111001100121121222111221122211111122121222221211212221121221121112212211221112221111111111111111111111111", "positions_angstrom": [[6.368, 6.786, 11.045], [8.002, 7.991, 5.964], [7.133, 3.147, 7.334], [7.916, 6.464, 9.206], [2.442, 4.794, 10.696], [8.863, 3.274, 5.427], [6.727, 7.056, 5.577], [1.797, 2.548, 8.414], [0.389, 6.518, 10.756], [4.418, 5.747, 12.643], [3.157, 7.261, 10.628], [3.029, 1.208, 6.5], [8.384, 0.5, 11.331], [6.851, 0.687, 10.845], [1.28, 4.726, 14.267], [6.726, 4.399, 15.262], [7.755, 9.486, 5.302], [6.931, 1.698, 5.078], [5.493, 5.496, 11.527], [2.764, 8.787, 11.047], [6.109, 5.636, 7.71], [7.339, 0.576, 7.438], [0.145, 4.033, 9.985], [2.779, 5.827, 8.315], [5.842, 5.8, 6.123], [6.678, 1.872, 8.205], [9.803, 2.257, 7.882], [6.895, 0.259, 5.879], [5.043, 9.272, 9.342], [1.331, 8.986, 10.29], [0.874, 5.002, 11.084], [10.271, 7.116, 8.095], [10.006, 3.238, 6.564], [8.967, 8.948, 19.371], [3.858, 7.219, 16.396], [5.298, 10.439, 5.882], [6.434, 4.205, 11.643], [7.834, 4.146, 12.49], [10.113, 4.796, 7.01], [2.876, 5.554, 6.716], [8.895, 7.682, 8.753], [6.925, 1.96, 9.791], [8.812, 3.064, 11.818], [6.422, 9.953, 9.842], [0.126, 8.107, 10.896], [10.359, 1.308, 12.959], [8.03, 8.326, 7.548], [4.862, 5.37, 9.93], [1.516, 6.285, 6.13], [2.68, 5.458, 14.741], [9.535, 1.605, 11.638], [4.183, 9.732, 8.047], [5.887, 0.728, 12.129], [0.881, 2.665, 5.915], [4.234, 6.1, 5.992], [9.255, 8.498, 10.099], [5.121, 8.431, 13.69], [4.033, 9.615, 10.561], [3.256, 5.868, 9.838], [3.01, 3.944, 6.522], [10.464, 6.344, 6.671], [6.355, 4.455, 5.307], [4.367, 0.51, 7.085], [0.803, 4.843, 12.696], [0.026, 1.541, 10.329], [6.272, 6.434, 9.17], [2.219, 2.569, 6.834], [7.271, 3.165, 5.722], [0.328, 2.61, 9.167], [5.396, 7.767, 8.908], [9.401, 7.14, 5.665], [5.075, 1.674, 7.988], [6.195, 9.251, 19.008], [9.219, 9.867, 23.494], [4.008, 7.109, 20.258], [0.529, 7.19, 20.281], [5.719, 8.404, 22.101], [0.823, 3.248, 18.348], [2.219, 0.626, 21.914], [2.22, 3.152, 22.103], [7.47, 0.66, 23.87], [0.018, 1.75, 14.94], [0.778, 9.877, 19.189], [7.978, 4.796, 16.272], [7.468, 7.285, 22.391], [3.967, 5.911, 23.862], [1.735, 5.01, 17.735], [2.344, 0.694, 19.731], [2.219, 9.869, 23.496], [3.97, 8.719, 23.922], [9.217, 0.621, 21.911], [5.542, 5.53, 19.843], [5.809, 1.545, 18.066], [5.78, 6.835, 18.313], [9.288, 3.305, 18.929], [7.456, 6.837, 20.323], [4.232, 8.282, 18.332], [3.969, 0.661, 23.866], [2.219, 8.402, 22.103], [0.365, 10.268, 15.082], [5.72, 5.878, 21.909], [2.249, 5.826, 19.724], [3.969, 2.036, 22.395], [9.219, 3.147, 22.106], [5.719, 4.62, 23.491], [7.466, 3.471, 23.921], [3.968, 7.287, 22.393], [9.33, 0.467, 19.708], [7.468, 8.719, 23.918], [9.123, 6.5, 16.273], [6.015, 5.803, 14.871], [0.47, 3.468, 23.921], [0.191, 7.717, 16.974], [5.72, 9.87, 23.494], [9.221, 8.398, 22.103], [0.466, 5.909, 23.871], [8.992, 5.112, 19.906], [4.012, 1.776, 20.334], [9.222, 5.87, 21.91], [4.343, 6.755, 14.438], [2.213, 5.875, 21.912], [3.97, 3.47, 23.92], [8.688, 0.639, 17.838], [1.901, 6.63, 16.465], [0.468, 7.282, 22.396], [2.302, 1.868, 18.11], [5.59, 0.576, 19.786], [7.824, 8.058, 16.94], [0.47, 8.718, 23.922], [7.468, 5.912, 23.862], [3.807, 9.812, 19.693], [2.219, 4.619, 23.494], [7.468, 2.034, 22.396], [0.582, 4.609, 19.975], [5.926, 3.267, 16.086], [0.469, 2.033, 22.395], [5.719, 3.153, 22.1], [3.828, 4.615, 19.606], [10.33, 2.745, 16.733], [7.51, 1.352, 20.224], [5.722, 0.627, 21.914], [9.219, 4.618, 23.494], [0.467, 0.658, 23.866], [0.481, 1.735, 20.167], [1.069, 9.096, 13.793], [6.198, 0.091, 15.473], [10.308, 8.443, 12.46], [7.914, 7.716, 12.769], [7.115, 4.337, 19.489], [2.266, 7.502, 18.392], [0.151, 8.196, 18.833], [8.566, 1.475, 15.314], [7.805, 2.639, 17.53], [8.442, 5.65, 12.582], [4.38, 1.248, 16.356], [4.049, 0.666, 14.339], [8.872, 7.699, 14.687], [7.392, 7.899, 18.743], [9.116, 6.366, 18.39], [8.27, 9.906, 15.664], [0.264, 5.556, 15.309], [1.386, 3.166, 14.574], [1.808, 7.87, 14.732], [7.406, 3.69, 13.973], [3.983, 9.924, 17.122], [5.506, 10.261, 13.732], [2.454, 9.21, 12.569], [7.513, 9.586, 13.541]]}, "structure_after_r2SCAN": {"cell_angstrom": [10.5, 10.5, 29.0], "elements": "O Si O O O O O O O O O O O Si Si Si O O Si Si O O O O Si Si O Si Si O Si O Si O O O O Si O Si Si O O O Si O O O O O Si O O O O O O O Si O Si O Si O O Si Si Si Si O O O O Hf O O O Hf O O O Hf O O Hf O O Hf Hf O O Hf O O O O Hf O O O O Hf Hf O Hf O Hf Hf O Hf O O O Hf O O Hf O O Hf O O O Hf Hf O Hf O O O O Hf Hf O O Hf O O O O O Hf O O Ti O O Ce O O Ti O Ce O Ce O O Ti O Ce O O O O O Ti O O", "tags": "100110001110111100110010000011100110110001111101011010011110000111001100121121222111221122211111122121222221211212221121221121112212211221112221111111111111111111111111", "positions_angstrom": [[6.404, 6.411, 10.987], [8.002, 7.991, 5.964], [7.133, 3.147, 7.334], [7.931, 6.462, 9.187], [2.435, 4.555, 10.585], [8.863, 3.274, 5.427], [6.727, 7.056, 5.577], [1.797, 2.548, 8.414], [0.395, 6.283, 10.693], [4.499, 5.298, 12.563], [3.232, 6.998, 10.712], [3.029, 1.208, 6.5], [8.458, 0.179, 11.113], [6.905, 0.445, 10.775], [1.436, 4.162, 14.124], [6.798, 3.743, 15.23], [7.755, 9.486, 5.302], [6.931, 1.698, 5.078], [5.534, 5.087, 11.406], [2.845, 8.527, 11.082], [6.109, 5.636, 7.71], [7.339, 0.576, 7.438], [0.068, 3.845, 10.008], [2.779, 5.827, 8.315], [5.842, 5.8, 6.123], [6.678, 1.872, 8.205], [9.803, 2.257, 7.882], [6.895, 0.259, 5.879], [5.011, 9.158, 9.306], [1.419, 8.759, 10.33], [0.895, 4.779, 11.035], [10.271, 7.116, 8.095], [10.006, 3.238, 6.564], [9.205, 8.075, 19.308], [4.047, 6.496, 16.384], [5.298, 10.439, 5.882], [6.498, 3.817, 11.512], [7.825, 3.658, 12.449], [10.113, 4.796, 7.01], [2.876, 5.554, 6.716], [8.895, 7.682, 8.753], [6.922, 1.794, 9.799], [8.898, 2.664, 11.803], [6.426, 9.782, 9.732], [0.205, 7.871, 10.886], [10.381, 0.742, 12.824], [8.03, 8.326, 7.548], [4.85, 5.088, 9.854], [1.516, 6.285, 6.13], [2.862, 4.777, 14.669], [9.617, 1.224, 11.522], [4.183, 9.732, 8.047], [6.055, 0.322, 12.14], [0.881, 2.665, 5.915], [4.234, 6.1, 5.992], [9.328, 8.358, 10.159], [5.35, 7.88, 13.667], [4.036, 9.437, 10.565], [3.285, 5.663, 9.817], [3.01, 3.944, 6.522], [10.464, 6.344, 6.671], [6.355, 4.455, 5.307], [4.367, 0.51, 7.085], [0.889, 4.584, 12.637], [0.132, 1.316, 10.238], [6.291, 6.35, 9.187], [2.219, 2.569, 6.834], [7.271, 3.165, 5.722], [0.335, 2.482, 9.151], [5.314, 7.624, 8.965], [9.401, 7.14, 5.665], [5.075, 1.674, 7.988], [6.447, 8.352, 18.957], [9.494, 8.846, 23.41], [4.286, 6.145, 20.173], [0.73, 6.209, 20.196], [5.994, 7.383, 22.017], [1.115, 2.375, 18.25], [2.494, -0.394, 21.83], [2.495, 2.131, 22.019], [7.745, -0.36, 23.786], [0.186, 1.143, 14.774], [1.024, 8.972, 19.124], [8.152, 4.12, 16.101], [7.743, 6.264, 22.307], [4.242, 4.891, 23.778], [2.013, 4.169, 17.641], [2.607, -0.24, 19.655], [2.495, 8.848, 23.412], [4.245, 7.698, 23.838], [9.492, -0.4, 21.828], [5.808, 4.604, 19.734], [6.136, 0.735, 18.038], [6.045, 5.948, 18.231], [9.581, 2.413, 18.84], [7.74, 5.872, 20.23], [4.482, 7.412, 18.286], [4.244, -0.36, 23.782], [2.494, 7.381, 22.02], [0.592, 9.686, 15.039], [5.995, 4.857, 21.825], [2.536, 4.913, 19.633], [4.244, 1.016, 22.311], [9.494, 2.126, 22.022], [5.994, 3.6, 23.407], [7.741, 2.45, 23.837], [4.243, 6.267, 22.309], [9.59, -0.424, 19.62], [7.743, 7.698, 23.834], [9.306, 5.81, 16.149], [6.026, 5.122, 14.891], [0.746, 2.447, 23.837], [0.418, 6.966, 16.908], [5.995, 8.849, 23.41], [9.496, 7.377, 22.019], [0.742, 4.888, 23.787], [9.306, 4.246, 19.78], [4.275, 0.837, 20.237], [9.498, 4.85, 21.826], [4.456, 6.199, 14.38], [2.488, 4.855, 21.828], [4.245, 2.45, 23.837], [8.951, -0.165, 17.745], [2.107, 5.845, 16.436], [0.744, 6.261, 22.312], [2.578, 0.974, 18.028], [5.86, -0.336, 19.711], [8.036, 7.311, 16.888], [0.745, 7.697, 23.838], [7.744, 4.891, 23.778], [4.051, 8.866, 19.695], [2.494, 3.599, 23.41], [7.743, 1.013, 22.312], [0.869, 3.692, 19.873], [6.089, 2.586, 16.115], [0.745, 1.012, 22.311], [5.994, 2.132, 22.016], [4.104, 3.687, 19.459], [10.68, 2.053, 16.583], [7.777, 0.424, 20.169], [5.997, -0.394, 21.83], [9.494, 3.598, 23.411], [0.742, -0.362, 23.782], [0.758, 0.807, 20.09], [1.275, 8.456, 13.842], [6.409, -0.526, 15.451], [10.448, 8.044, 12.485], [8.088, 7.246, 12.703], [7.402, 3.459, 19.237], [2.487, 6.641, 18.378], [0.391, 7.303, 18.786], [8.759, 0.847, 15.298], [8.013, 1.906, 17.458], [8.428, 5.152, 12.672], [4.587, 0.547, 16.422], [4.252, 0.07, 14.362], [9.079, 7.146, 14.634], [7.636, 6.998, 18.676], [9.363, 5.518, 18.252], [8.459, 9.256, 15.678], [0.454, 4.898, 15.251], [1.469, 2.579, 14.225], [2.134, 7.197, 14.683], [7.323, 3.054, 13.854], [4.296, 9.158, 17.184], [5.71, 9.73, 13.701], [2.586, 8.84, 12.637], [7.724, 9.08, 13.477]]}, "run_times": ["melt and quench of 2 cells with the learned potential PET-MAD, 64 runs (168 atoms): 2,435 to 5,540 s each on 4 vCPUs (AMD EPYC, Intel Xeon).", "r²SCAN relaxation, 128 runs (168 atoms): 388 to 6,854 s each on 16 vCPUs (AMD EPYC, Intel Xeon).", "HSE06 single point, 3 runs (168 atoms): 588 to 840 s each on 16 vCPUs (AMD EPYC)."]}